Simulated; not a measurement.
{"formula": "ZnO", "space_group": "P6_3mc", "property": "the optical frequencies, with the atoms that move in each", "method": {"name": "lattice dynamics at Γ, starting from the crystal as relaxed in PBE0", "program": "our DFT code", "run_in": "PBE0", "as_run": ["Our DFT code calculated the vibrations at Γ by perturbation theory in PBE0, for the relaxed crystal."], "in_general": "The harmonic frequencies at the zone centre of the primitive cell are calculated in the ground state's own method and magnetic order, for a metal or an insulator. They leave out the longitudinal shift, anharmonicity and the rest of the zone, so they can't show that a crystal is stable. Against 15 or more crystals' measurements, r²SCAN's and HSE06's highest frequency was typically 2 or 3% off, more if soft. Our DFT code gives the force constants, or VASP the forces on displaced atoms, from which our own scripts take them. The scripts impose the crystal's symmetry and the acoustic sum rule, and find the modes."}, "notes": ["Our DFT code calculated the vibrations at Γ by perturbation theory in PBE0, for the relaxed crystal."], "structure": {"cell": {"a": 3.248, "c": 5.221}, "sites": [["Zn", "2b", "1/3", "2/3", 0], ["O", "2b", "1/3", "2/3", 0.3802]], "relaxed_in": "PBE0", "starting_structure": "a measured one from the Crystallography Open Database"}, "values": {"lowest_optical_vibration_at_Γ_in_cm⁻¹": 99, "highest_vibration_at_Γ_without_the_longitudinal_shift_in_cm⁻¹": 552}, "notes_on_the_results": {"notes": ["Optical vibrations at Γ in cm⁻¹, each with the element that has the largest share of its kinetic energy: 99 (×2, 86% Zn), 263 (99% Zn), 373 (80% O), 398 (×2, 80% O), 427 (×2, 86% O), 552 (99% O). In a polar crystal these are the transverse frequencies.", "Each element's frequency in cm⁻¹, if one of its atoms moved in every primitive cell, all in step, with the other atoms held, as a root mean square over sites and directions: Zn 195 and O 406. That leaves out the forces between an atom and its own copies, the nearest 3.2 Å away, so an atom that moved alone could be far faster. The root mean square of all the frequencies at Γ, with the three acoustic ones as zero, is 318 cm⁻¹."]}, "run_times": {"this_calculation": ["Our DFT code, PBE0 DFPT Γ-point phonons with their ground state (4 atoms, 600 k-points): 1.8 min on 16 vCPUs (Intel Xeon)."]}}